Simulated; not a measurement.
{"series": "Ions by the loss of L from PtL (L neutral), in the gas", "what_changes": "the ligand L", "about": "These values are gathered from the members' own records, and the series may have further members that aren't given here. A pair of members is compared in the methods that have both. The methods disagree on it if two put it in opposite orders, each by more than any stated margin, and it's otherwise too close to tell if one is within that margin. Signs are counted likewise. A percentage is null where the mean size is within the margin. Agreement between methods doesn't show that they're right.", "quantities": [{"quantity": "the threshold at 0 K of dissociative ionisation, in eV", "methods_and_checks": ["A threshold is the least energy that an electron has to bring for the parts at rest, with no barrier or resonance calculated, and a negative one means that the step gives out energy. Single points in PySCF, in a triple-zeta basis with diffuse functions (quadruple zeta for CCSD(T)), on ωB97X-D3(BJ) structures, with a shared spin–orbit shift and, unless the value is vertical, zero-point energy. A member may never have been made. Each ion has the lowest form that any start reached. Other isomers weren't searched for, and may lie lower. The check that follows covers only the members that are marked as within it. On 16 measured thresholds of dissociative ionisation (of halomethanes, three hydrides and three carbonyls), ωB97M-V is off by a mean of 0.25 eV (2.1%), which passes the limit of 3% that was set beforehand, as do its trends."], "members": [{"member": "e⁻ + Pt(cod) → Pt⁺ + cod + 2 e⁻ (L = cod, 1,5-cyclooctadiene)", "note": "ωB97M-V lies 0.61 eV outside the other functionals' range for this value, so the main value is unsure. In smaller compounds of transition metals where it did so, CCSD(T) usually lay towards the others. The spin–orbit shift, which is only rough for a transition metal's ions, is 0.35 eV for this value.", "ωB97M-V": 10.9, "PBE0-D3(BJ)": 11.51, "r²SCAN-D4": 11.99, "B2GP-PLYP-D3(BJ)": 11.66}, {"member": "e⁻ + Pt(CO) → Pt⁺ + CO + 2 e⁻ (L = CO, carbonyl)", "note": "ωB97M-V is 0.53 eV from CCSD(T) for this value, so the main value is unsure. CCSD(T) is unsure, since its triples move it by 0.60 eV for this value. Its own record has more doubts.", "ωB97M-V": 11.19, "PBE0-D3(BJ)": 11.95, "r²SCAN-D4": 12.52, "B2GP-PLYP-D3(BJ)": 11.97, "CCSD(T)": 11.73}, {"member": "e⁻ + Pt(PF3) → Pt⁺ + PF3 + 2 e⁻ (L = PF3, trifluorophosphine)", "note": "ωB97M-V is 0.59 eV from CCSD(T) for this value, so the main value is unsure. The spin–orbit shift, which is only rough for a transition metal's ions, is 0.47 eV for this value.", "ωB97M-V": 11.28, "PBE0-D3(BJ)": 11.88, "r²SCAN-D4": 12.42, "B2GP-PLYP-D3(BJ)": 12.01, "CCSD(T)": 11.88}, {"member": "e⁻ + Pt(PMe3) → Pt⁺ + PMe3 + 2 e⁻ (L = PMe3, trimethylphosphine)", "note": "ωB97M-V is 0.66 eV from CCSD(T) for this value, so the main value is unsure. The spin–orbit shift, which is only rough for a transition metal's ions, is 0.45 eV for this value.", "ωB97M-V": 11.54, "PBE0-D3(BJ)": 12.19, "r²SCAN-D4": 12.7, "B2GP-PLYP-D3(BJ)": 12.41, "CCSD(T)": 12.2}], "agreement": {"margin": 0.05, "all methods": {"on_each_member's_sign": {"agree": 4, "disagree": 0}, "on_each_pair's_order": {"agree": 5, "disagree": 1}}, "PBE0-D3(BJ) against ωB97M-V": {"on_each_member's_sign": {"agree": 4, "disagree": 0}, "on_each_pair's_order": {"agree": 5, "disagree": 1}, "mean_difference": 0.655, "mean_absolute_difference_as_percent_of_the_mean_size": 5.8, "mean_absolute_difference_in_changes_between_members_as_percent_of_their_mean_size": 25.9}, "r²SCAN-D4 against ωB97M-V": {"on_each_member's_sign": {"agree": 4, "disagree": 0}, "on_each_pair's_order": {"agree": 5, "disagree": 1}, "mean_difference": 1.18, "mean_absolute_difference_as_percent_of_the_mean_size": 10.5, "mean_absolute_difference_in_changes_between_members_as_percent_of_their_mean_size": 36.8}, "B2GP-PLYP-D3(BJ) against ωB97M-V": {"on_each_member's_sign": {"agree": 4, "disagree": 0}, "on_each_pair's_order": {"agree": 5, "disagree": 0, "too_close_to_tell": 1}, "mean_difference": 0.785, "mean_absolute_difference_as_percent_of_the_mean_size": 7.0, "mean_absolute_difference_in_changes_between_members_as_percent_of_their_mean_size": 21.9}, "CCSD(T) against ωB97M-V": {"on_each_member's_sign": {"agree": 3, "disagree": 0}, "on_each_pair's_order": {"agree": 3, "disagree": 0}, "mean_difference": 0.6, "mean_absolute_difference_as_percent_of_the_mean_size": 5.3, "mean_absolute_difference_in_changes_between_members_as_percent_of_their_mean_size": 34.3}}}, {"quantity": "the threshold at 0 K of dissociative attachment, with the electron on what remains, in eV", "methods_and_checks": ["A threshold is the least energy that an electron has to bring for the parts at rest, with no barrier or resonance calculated, and a negative one means that the step gives out energy. Single points in PySCF, in a triple-zeta basis with diffuse functions (quadruple zeta for CCSD(T)), on ωB97X-D3(BJ) structures, with a shared spin–orbit shift and, unless the value is vertical, zero-point energy. A member may never have been made. Each ion has the lowest form that any start reached. Other isomers weren't searched for, and may lie lower. Thresholds of attachment aren't checked against measurements."], "members": [{"member": "e⁻ + Pt(cod) → Pt⁻ + cod (L = cod, 1,5-cyclooctadiene)", "ωB97M-V": 0.49, "PBE0-D3(BJ)": 0.62, "r²SCAN-D4": 0.73, "B2GP-PLYP-D3(BJ)": 0.77}, {"member": "e⁻ + Pt(CO) → Pt⁻ + CO (L = CO, carbonyl)", "note": "The spin–orbit shift, which is only rough for a transition metal's ions, is 0.35 eV for this value.", "ωB97M-V": 0.79, "PBE0-D3(BJ)": 1.06, "r²SCAN-D4": 1.25, "B2GP-PLYP-D3(BJ)": 1.07, "CCSD(T)": 0.74}, {"member": "e⁻ + Pt(PF3) → Pt⁻ + PF3 (L = PF3, trifluorophosphine)", "note": "The spin–orbit shift, which is only rough for a transition metal's ions, is 0.40 eV for this value.", "ωB97M-V": 0.88, "PBE0-D3(BJ)": 1.0, "r²SCAN-D4": 1.15, "B2GP-PLYP-D3(BJ)": 1.12, "CCSD(T)": 0.89}, {"member": "e⁻ + Pt(PMe3) → Pt⁻ + PMe3 (L = PMe3, trimethylphosphine)", "note": "The spin–orbit shift, which is only rough for a transition metal's ions, is 0.38 eV for this value.", "ωB97M-V": 1.14, "PBE0-D3(BJ)": 1.3, "r²SCAN-D4": 1.43, "B2GP-PLYP-D3(BJ)": 1.51, "CCSD(T)": 1.22}], "agreement": {"margin": 0.05, "all methods": {"on_each_member's_sign": {"agree": 4, "disagree": 0}, "on_each_pair's_order": {"agree": 5, "disagree": 1}}, "PBE0-D3(BJ) against ωB97M-V": {"on_each_member's_sign": {"agree": 4, "disagree": 0}, "on_each_pair's_order": {"agree": 5, "disagree": 1}, "mean_difference": 0.17, "mean_absolute_difference_as_percent_of_the_mean_size": 20.6, "mean_absolute_difference_in_changes_between_members_as_percent_of_their_mean_size": 23.5}, "r²SCAN-D4 against ωB97M-V": {"on_each_member's_sign": {"agree": 4, "disagree": 0}, "on_each_pair's_order": {"agree": 5, "disagree": 1}, "mean_difference": 0.315, "mean_absolute_difference_as_percent_of_the_mean_size": 38.2, "mean_absolute_difference_in_changes_between_members_as_percent_of_their_mean_size": 33.3}, "B2GP-PLYP-D3(BJ) against ωB97M-V": {"on_each_member's_sign": {"agree": 4, "disagree": 0}, "on_each_pair's_order": {"agree": 5, "disagree": 0, "too_close_to_tell": 1}, "mean_difference": 0.293, "mean_absolute_difference_as_percent_of_the_mean_size": 35.5, "mean_absolute_difference_in_changes_between_members_as_percent_of_their_mean_size": 19.1}, "CCSD(T) against ωB97M-V": {"on_each_member's_sign": {"agree": 3, "disagree": 0}, "on_each_pair's_order": {"agree": 3, "disagree": 0}, "mean_difference": 0.0133, "mean_absolute_difference_as_percent_of_the_mean_size": 5.0, "mean_absolute_difference_in_changes_between_members_as_percent_of_their_mean_size": 37.1}}}]}